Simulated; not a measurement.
{"formula": "Y3Ni2Rh7", "space_group": "R-3m", "property": "plasma frequency and Fermi velocity", "method": {"name": "r²SCAN", "program": "The DFT code and BoltzTraP2 26.3.1", "known_error": "In our tests on 28 metals, its plasma frequencies missed the measured ones by 13% in the median and were mostly too high, most of all in the magnets Fe and FeSn, at 1.7 and 2.6 times the measured."}, "notes": ["BoltzTraP2 interpolated the bands from 826 irreducible k-points. The sums over the Fermi surface are at 300 K, without spin–orbit coupling. The plasma frequency is Drude's, unscreened. All electrons are taken to have one mean free path λ, which isn't calculated. Correlations that make electrons heavier are left out."], "values": {"plasma_frequency_eV": 3.42, "rms_fermi_velocity_1e5_m_per_s": 3.1, "resistivity_times_mean_free_path_1e-16_ohm_m2": 14.0, "lowest_plasma_frequency_eV": 3.09, "highest_plasma_frequency_eV": 3.57, "resistivity_times_mean_free_path_along_best_axis_1e-16_ohm_m2": 13.4, "resistivity_times_mean_free_path_along_worst_axis_1e-16_ohm_m2": 15.3}, "structure": {"cell": {"a": 5.215, "c": 25.161}, "sites": [["Y", "3a", 0, 0, 0], ["Y", "6c", 0, 0, 0.1392], ["Ni", "6c", 0, 0, 0.3333], ["Rh", "3b", 0, 0, 0.5], ["Rh", "18h", 0.1659, 0.8341, 0.2539]], "relaxed_in": "r²SCAN", "starting_structure": "a calculated one from the Alexandria database"}, "ground_state": {"method": "r²SCAN", "program": "dft", "energy_above_hull_meV_per_atom": 1, "magnetic_order": "none"}, "notes_on_the_results": {"notes": ["The plasma frequency is 3.57 eV in the ab plane and 3.09 along c, with a root mean square of 3.42. On their own k-mesh, these sums have 0.77 states per eV and atom at the Fermi level.", "The resistivity times λ is 13.4 × 10⁻¹⁶ Ω m² in the ab plane and 15.3 along c, with a harmonic mean of 14.0."]}, "run_times": {"this_property": ["r²SCAN single point with band energies (12 atoms, 256 k-points, bands at 48 k-points): 28 s on 4 vCPUs (AMD EPYC).", "r²SCAN single point with band energies, 6 runs (12 atoms, 256 k-points): from 14 s (bands at 290 k-points) to 31 s (bands at 320 k-points) on 16 vCPUs (AMD EPYC), summing to 2.2 min.", "BoltzTraP2, band interpolation and Boltzmann transport, 4 runs (12 atoms, 9 bands): from 3 s (48 irreducible k-points) to 8 s (826 irreducible k-points) on 4 vCPUs (AMD EPYC), summing to 19 s.", "Together these used 39 vCPU-minutes."]}}